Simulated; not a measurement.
{"formula": "Fe3O2F4", "space_group": "Pm", "property": "electric field gradients and quadrupole couplings", "method": {"name": "r²SCAN+U (U = 2.5 eV on Fe)", "program": "dft", "known_error": "In our tests on 74 crystals, none a known magnet or with a U, 83 quadrupole couplings lay typically 10% from the measured ones, but small ones can be far off, and in four salts with nearly degenerate d orbitals Fe's Mössbauer splittings were mostly 1.6 to 3 times too large."}, "notes": ["The gradients are for atoms at rest. Vzz is the tensor's principal value of largest size. A coupling is the size of eQVzz/h, for the isotope's tabulated quadrupole moment Q (Stone, IAEA, INDC(NDS)-0833, 2021). A site's number counts its element's sites in the structure's order.", "The gradients are those of the magnetic state, whose order, uneven filling of the orbitals or slight distortion can give a site a gradient or an asymmetry that the structure's symmetry forbids. Where it makes a site's atoms differ, the largest is given. An NQR line leaves out the hyperfine field of that order, which would split it.", "The remaining notes are on the crystal's structure and ground state.", "In our tests on five chlorides and bromides, the gap in r²SCAN with a U was up to 1.5 eV too narrow. We have tested no fluoride, whose gap may be several eV too narrow.", "r²SCAN+U can choose the wrong magnetic order, or give one to a crystal that really has none."], "caution": "Some of these results are doubtful; see the notes after them.", "structure": {"cell": {"a": 4.668, "b": 9.373, "c": 4.689, "beta": 90.69}, "sites": [["Fe", "1a", 0, 0, 0], ["Fe", "1b", 0.4565, 0.5, 0.5021], ["Fe", "2c", 0.0063, 0.3244, 0.9533], ["Fe", "2c", 0.4479, 0.1772, 0.456], ["O", "2c", 0.1779, 0.1562, 0.1704], ["O", "2c", 0.2944, 0.3332, 0.6604], ["F", "1a", 0.2802, 0, 0.6658], ["F", "1a", 0.6695, 0, 0.2729], ["F", "1b", 0.1968, 0.5, 0.1698], ["F", "1b", 0.7897, 0.5, 0.762], ["F", "2c", 0.6832, 0.3344, 0.2668], ["F", "2c", 0.7708, 0.1493, 0.7549]], "relaxed_in": "r²SCAN+U (U = 2.5 eV on Fe)", "starting_structure": "a calculated one from the Materials Project"}, "values": {"sites": {"Fe1": {"Vzz_1e21_V_per_m2": 7.04, "asymmetry": 0.92}, "Fe2": {"Vzz_1e21_V_per_m2": -7.11, "asymmetry": 0.63}, "Fe3": {"Vzz_1e21_V_per_m2": 15.9, "asymmetry": 0.45}, "Fe4": {"Vzz_1e21_V_per_m2": 9.63, "asymmetry": 0.86}, "O1": {"Vzz_1e21_V_per_m2": -4.05, "asymmetry": 0.8, "Vzz_axis": "at 88° to its shortest bond (to Fe)", "isotope": "17O", "quadrupole_coupling_size_MHz": 2.51, "highest_NQR_line_MHz": 0.686}, "O2": {"Vzz_1e21_V_per_m2": -5.02, "asymmetry": 0.11, "Vzz_axis": "at 89° to its shortest bond (to Fe)", "isotope": "17O", "quadrupole_coupling_size_MHz": 3.11, "highest_NQR_line_MHz": 0.929}, "F1": {"Vzz_1e21_V_per_m2": -9.09, "asymmetry": 0.32}, "F2": {"Vzz_1e21_V_per_m2": -8.98, "asymmetry": 0.47}, "F3": {"Vzz_1e21_V_per_m2": -6.59, "asymmetry": 0.92}, "F4": {"Vzz_1e21_V_per_m2": -6.76, "asymmetry": 0.86}, "F5": {"Vzz_1e21_V_per_m2": -7.92, "asymmetry": 0.4}, "F6": {"Vzz_1e21_V_per_m2": 7.13, "asymmetry": 0.87}}}, "ground_state": {"method": "r²SCAN+U", "program": "dft", "energy_above_hull_meV_per_atom": 40, "magnetic_order": "ferrimagnetic"}, "notes_on_the_results": {"notes": ["By Löwdin's projections, O1's p orbital along the axis of Vzz holds 1.79 electrons, and the two across it 1.69 each on average; O2's p orbital along the axis of Vzz holds 1.81 electrons, and the two across it 1.70 each on average. These counts move charge from anions to cations, so they compare only between sites with like neighbours, and to about 0.03 electron. In our tests an imbalance of under 0.2 electron followed the gradient poorly.", "Where the asymmetry is near 1, Vzz's sign and axis say little.", "The remaining notes are on the crystal's structure and ground state.", "The electrons with a U may settle in several states, and this is the lowest that a search found in this cell."]}, "run_times": {"this_property": ["r²SCAN+U single point with electric field gradients (18 atoms, 224 k-points, spin-polarised): 82 s on 16 vCPUs (Intel Xeon).", "r²SCAN+U single point (18 atoms, 224 k-points, spin-polarised): 1.7 min on 16 vCPUs (Intel Xeon).", "Together these used 49 vCPU-minutes."]}}